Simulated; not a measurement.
{"formula": "Ca2N", "space_group": "R-3m", "property": "a calculation that gave no result", "of": "the bulk modulus, at the volume where the RPA's energy is least", "method": {"name": "the RPA on the bulk modulus, starting from the crystal as relaxed in r²SCAN+rVV10", "program": "our DFT code", "in_general": "Exact exchange plus correlation in the random-phase approximation (RPA), on r²SCAN's orbitals (usually PBEsol's with Na), at five volumes, without vibrations. The ground state's method gives the curve's shape. Against measurements listed by Goldzak et al. (2022) and Levämäki et al. (2014), it missed on average by 2% for seven simple insulators, 4% for ten nonmagnetic transition metals and 7% for five soft metals. r²SCAN missed by 3, 8 and 6%. VASP gives the exchange and correlation energies, or our DFT code for a soft metal, and the other repeats them only in a separate check. Our own scripts choose the cells, combine and extrapolate the runs, and fit the curve."}, "notes": ["Its times may leave out other runs that it had begun."], "structure": {"cell": {"a": 3.58, "c": 19.207}, "sites": [["Ca", "6c", 0, 0, 0.2685], ["N", "3a", 0, 0, 0]], "relaxed_in": "r²SCAN+rVV10", "starting_structure": "a measured one from the Crystallography Open Database"}, "notes_on_the_results": {"notes": ["This crystal is soft and has little or no gap, for which VASP's energies are too unsure here, so it would be run in our DFT code. Its atoms lie too far apart for that program's RPA to take it without a gap."]}, "run_times": {"this_calculation": ["Our DFT code, r²SCAN+rVV10 relaxation in a fixed cell, 7 runs (3 atoms, 3,200 k-points): from 4 s (1 step) to 12 s (3 steps) on 16 vCPUs, summing to 58 s."]}}